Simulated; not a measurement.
{"fragment": "CH3CH2CH3", "formula": "C3H8", "face": "Ir(111)", "about": "Part of a network of reactions for the thermal atomic layer deposition of Ir on itself. The slab was cut from the crystal at rev-vdW-DF2's lattice (a = 3.859 Å), and is 11.1 Å thick, with its lowest 67% of atoms held. In rev-vdW-DF2's tests of this slab with Cl, CO and an adatom, a finer k-mesh than the energies' moved an energy of adsorption by up to 0.02 eV (1.0%), a wider cell (where the site was the same) by 0.05 eV (2.3%), and more held layers by 0.06 eV (2.9%), where the percentages are of those energies' mean size.", "method": "Plane-wave PAW DFT. rev-vdW-DF2 made the structures and vibrations, from starts that learned potentials proposed, and r²SCAN+rVV10, optB88-vdW and RPBE are single points on those structures. optB88-vdW is close kin to rev-vdW-DF2, so their agreement shows little, and RPBE has no dispersion, so it binds large fragments too weakly. A star marks what is adsorbed. Each fragment is alone in its cell on a clean face, where a film that grows is crowded and rough. Energies are electronic, with no zero-point energy unless they say so. The slab is Ir96, with its lowest 64 atoms held, in a cell of 1.03 nm² by 30 Å, with a dipole correction. Its k-mesh is 2×2 shifted for structures and 3×3 shifted for energies, which are extrapolated from a Gaussian smearing of 0.2 eV. Each energy had a search for lower electronic states. rev-vdW-DF2's also tested for a magnet, and the other methods have spin only where it found one. Free molecules and solids were relaxed in rev-vdW-DF2 too, in cells and meshes of their own, and each method has one cutoff for them and the slab. Atoms count as bonded within 1.22 times the sum of their covalent radii plus 0.1 Å, and hollows of different stacking aren't told apart. Wavenumbers are with the slab held still, so by the reduced mass the stretch of a bond to one of its atoms is too low, by up to about half where that atom is much the lighter.", "search": "The learned potential PET-MAD relaxed 48 starts, which were made by docking it at random sites. It then tried 32 changes to the lowest. Another learned potential relaxed 96 more starts. DFT relaxed 5 of the proposed structures.", "known_errors": ["Against 9 binding energies of H, O and small molecules on Ru, Rh and Ir, derived from measurements, the mean absolute error was 0.33 eV (29% of the mean size) in rev-vdW-DF2, 0.49 (43%) in r²SCAN+rVV10, 0.33 (29%) in optB88-vdW and 0.29 (25%) in RPBE. In rev-vdW-DF2, all of them were too strong. RPBE's error is mostly that of NH₃ and two alkanes, which it binds too weakly or not at all. In rev-vdW-DF2, 7 differences between them of over 0.2 eV (0.61 on average) were 25% off, and 100% had the right sign. So rev-vdW-DF2 missed our pass mark (0.2 eV and 25%, with differences under 50% off and 85% right in sign). Trends between faces are barely tested. No measured case had a halogen, a precursor or a large ligand, or was on Mo or a compound.", "A random 75 early fragments were searched again, about three times as hard and from another seed. In rev-vdW-DF2 that found a state over 0.1 eV lower (3% of a mean formation energy) in 6 of them, by at most 0.8 eV. The larger ones among them had had about 50 to 65 starts on PET-MAD, where later ones have 112."], "adsorption_energy_eV": {"reaction": "CH3CH2CH3(g) → CH3CH2CH3*", "rev-vdW-DF2": -0.42, "r²SCAN+rVV10": -0.55, "optB88-vdW": -0.49, "RPBE": 0.26, "range": "0.81 eV, 188% of their mean size (0.13 eV without RPBE)", "signs": "differ, but only by RPBE's"}, "formation_energy_eV": {"reaction": "3 CH4(g) → CH3CH2CH3* + 2 H2(g)", "rev-vdW-DF2": 0.91, "r²SCAN+rVV10": 0.96, "optB88-vdW": 0.85, "RPBE": 1.86, "range": "1.01 eV, 88% of their mean size (0.11 eV without RPBE)", "signs": "agree"}, "desorption": {"about": "Whole, by detailed balance with an ideal gas, assuming that every collision sticks with no barrier, on 15 sites a nm². It may react sooner. The adsorbate's atoms vibrate harmonically on a rigid slab, with imaginary modes and those under 50 cm⁻¹ raised to that, which understates the entropy of what is loosely bound.", "°C": [200, 300, 400], "rev-vdW-DF2_zero_point_change_on_adsorbing_eV": -0.03, "free_energy_of_adsorption_at_10_Pa_eV": {"rev-vdW-DF2": [0.65, 0.88, 1.09], "r²SCAN+rVV10": [0.53, 0.75, 0.96], "optB88-vdW": [0.59, 0.81, 1.03]}, "log10_rate_constant_per_s": {"rev-vdW-DF2": [11.1, 11.7, 12.2], "r²SCAN+rVV10": [9.7, 10.6, 11.2], "optB88-vdW": [10.4, 11.2, 11.7], "range": [1.4, 1.1, 1.0]}, "unbound_at_this_structure_or_too_weakly_bound_for_a_rate_in": ["RPBE"]}, "in_rev-vdW-DF2": {"bonded": "no bond to the slab", "bonds_to_the_slab_Å": "none, and the nearest contact is 2.09 Å", "own_bonds_Å": {"C1–C5": 1.52, "C5–H6": 1.14, "C5–C8": 1.52}, "bader_charge_e": 0.05, "bader_charges_e": {"C1": 0.02, "C5": 0.05, "C8": 0.02}, "work_function_eV": {"clean": 5.75, "with_it": 5.24}, "largest_move_of_a_slab_atom_Å": 0.02, "wavenumbers_cm-1": "30 45 59 93 107 161 226 287 366 685 859 865 900 1041 1121 1147 1176 1304 1325 1347 1363 1415 1425 1436 1438 2437 2910 2912 2949 2972 2980 2994 2994", "structure_Å": "C1 0.00 0.00 3.54; H2 0.06 0.22 4.62; H3 0.02 0.96 3.00; H4 0.90 -0.56 3.25; C5 -1.27 -0.77 3.22; H6 -1.27 -1.00 2.10; H7 -1.27 -1.77 3.69; C8 -2.55 -0.01 3.54; H9 -2.58 0.95 3.01; H10 -2.62 0.20 4.62; H11 -3.45 -0.58 3.25"}, "run_times": ["a search for a fragment's poses with the learned potential PET-MAD (107 atoms): 301 s on 16 vCPUs (AMD EPYC).", "relaxations with a learned potential, and not DFT (107 atoms): 16 s on one shared H100.", "rev-vdW-DF2 relaxation of a slab, 6 runs (96 to 107 atoms): 58 to 362 s each on 16 vCPUs (AMD EPYC).", "rev-vdW-DF2 single point on a slab, with a search for lower electronic states, 3 runs (96 to 107 atoms): 37 to 486 s each on 16 vCPUs (AMD EPYC).", "r²SCAN+rVV10 single point on a slab, with a search for lower electronic states, 2 runs (96 to 107 atoms): 242 to 276 s each on 16 vCPUs (AMD EPYC).", "optB88-vdW single point on a slab, with a search for lower electronic states, 2 runs (96 to 107 atoms): 70 to 77 s each on 16 vCPUs (AMD EPYC).", "RPBE single point on a slab, with a search for lower electronic states, 2 runs (96 to 107 atoms): 52 to 60 s each on 16 vCPUs (AMD EPYC).", "rev-vdW-DF2 force constants of an adsorbate by finite differences in the DFT code, 2 runs (107 atoms): 665 to 873 s each on 16 vCPUs (AMD EPYC)."]}